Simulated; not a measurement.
{"series": "A free film of a compound in the phase non-polar orthorhombic (Pbcn) with (011) faces, 5 layers of cations thick, at its crystal's own lattice, bare", "what_changes": "the compound", "about": "These values are gathered from the members' own records, and the series may have further members that aren't given here. A pair of members is compared in the methods that have both. The methods disagree on it if two put it in opposite orders, each by more than any stated margin, and it's otherwise too close to tell if one is within that margin. Signs are counted likewise. A percentage is null where the mean size is within the margin. Agreement between methods doesn't show that they're right.", "quantities": [{"quantity": "the mean surface energy of its two faces, in J/m²", "methods_and_checks": ["Single points, in VASP unless another code is named, on r²SCAN+rVV10 structures that the learned potential PET-MAD searched, at 0 K with static nuclei. One-shot HSE06 is HSE06's energy and levels on r²SCAN+rVV10's orbitals, without self-consistency. r²SCAN+rVV10's bare surface energies, as means over Wulff shapes, against 17 measured on oxides, nearly all by calorimetry on powders: 28% off on average (our mark is 25%), and 7 are too large in size; the changes between them are 79% off (mark 50%), and 37 of 49 go the right way. This missed our marks. The measurements disagree too: monoclinic ZrO2 has 3.45 J/m² by its heat of solution (Radha et al., 2009), and 1.93 by that of adsorbing water (Drazin and Castro, 2015). r²SCAN+rVV10's shifts of the outer atoms, against 18 from diffraction on TiO2, Al2O3, MgO and ZnO: 64% off on average (our mark is 40%), and 12 are too large in size; 16 of 18 have the right sign. This missed our marks. A search with twice the effort, from another seed, found a lower form, by over 0.02 J/m², in 0 of 40 bare films that keep their phase. The largest gain was 0.00 J/m², or 0% of their mean surface energy. The records give the forms so found, but a film with no such start may have missed as much."], "members": [{"member": "HfO2", "note": "A film that we count as having left this phase is 0.06 J/m² lower in r²SCAN+rVV10.", "r²SCAN+rVV10": 2.145, "r²SCAN": 1.916, "PBEsol": 1.77, "LDA": 1.99, "one-shot HSE06": 1.767, "HSE06": 1.76}, {"member": "ZrO2", "note": "A film that we count as having left this phase is 0.13 J/m² lower in r²SCAN+rVV10. ZrO2's free Pbcn crystal isn't quite a minimum in r²SCAN+rVV10. Any faces with which it leaves its phase are passed over, so its faces needn't be those that it has at other thicknesses.", "r²SCAN+rVV10": 1.943, "r²SCAN": 1.717, "PBEsol": 1.595, "LDA": 1.84, "one-shot HSE06": 1.589, "HSE06": 1.587}, {"member": "Hf0.5Zr0.5O2", "note": "A film that we count as having left this phase is 0.07 J/m² lower in r²SCAN+rVV10.", "r²SCAN+rVV10": 2.029, "r²SCAN": 1.807, "PBEsol": 1.672, "LDA": 1.899, "one-shot HSE06": 1.675, "HSE06": 1.67}], "agreement": {"margin": 0.02, "all methods": {"on_each_member's_sign": {"agree": 3, "disagree": 0}, "on_each_pair's_order": {"agree": 3, "disagree": 0}}, "r²SCAN against r²SCAN+rVV10": {"on_each_member's_sign": {"agree": 3, "disagree": 0}, "on_each_pair's_order": {"agree": 3, "disagree": 0}, "mean_difference": -0.226, "mean_absolute_difference_as_percent_of_the_mean_size": 11.1, "mean_absolute_difference_in_changes_between_members_as_percent_of_their_mean_size": 3.5}, "PBEsol against r²SCAN+rVV10": {"on_each_member's_sign": {"agree": 3, "disagree": 0}, "on_each_pair's_order": {"agree": 3, "disagree": 0}, "mean_difference": -0.36, "mean_absolute_difference_as_percent_of_the_mean_size": 17.7, "mean_absolute_difference_in_changes_between_members_as_percent_of_their_mean_size": 13.4}, "LDA against r²SCAN+rVV10": {"on_each_member's_sign": {"agree": 3, "disagree": 0}, "on_each_pair's_order": {"agree": 3, "disagree": 0}, "mean_difference": -0.129, "mean_absolute_difference_as_percent_of_the_mean_size": 6.3, "mean_absolute_difference_in_changes_between_members_as_percent_of_their_mean_size": 25.7}, "one-shot HSE06 against r²SCAN+rVV10": {"on_each_member's_sign": {"agree": 3, "disagree": 0}, "on_each_pair's_order": {"agree": 3, "disagree": 0}, "mean_difference": -0.362, "mean_absolute_difference_as_percent_of_the_mean_size": 17.8, "mean_absolute_difference_in_changes_between_members_as_percent_of_their_mean_size": 11.9}, "HSE06 against r²SCAN+rVV10": {"on_each_member's_sign": {"agree": 3, "disagree": 0}, "on_each_pair's_order": {"agree": 3, "disagree": 0}, "mean_difference": -0.367, "mean_absolute_difference_as_percent_of_the_mean_size": 18.0, "mean_absolute_difference_in_changes_between_members_as_percent_of_their_mean_size": 14.4}}}, {"quantity": "the film's energy over the compound's usual crystal, in meV per cation", "methods_and_checks": ["Single points, in VASP unless another code is named, on r²SCAN+rVV10 structures that the learned potential PET-MAD searched, at 0 K with static nuclei. One-shot HSE06 is HSE06's energy and levels on r²SCAN+rVV10's orbitals, without self-consistency. r²SCAN+rVV10's bare surface energies, as means over Wulff shapes, against 17 measured on oxides, nearly all by calorimetry on powders: 28% off on average (our mark is 25%), and 7 are too large in size; the changes between them are 79% off (mark 50%), and 37 of 49 go the right way. This missed our marks. The measurements disagree too: monoclinic ZrO2 has 3.45 J/m² by its heat of solution (Radha et al., 2009), and 1.93 by that of adsorbing water (Drazin and Castro, 2015). r²SCAN+rVV10's shifts of the outer atoms, against 18 from diffraction on TiO2, Al2O3, MgO and ZnO: 64% off on average (our mark is 40%), and 12 are too large in size; 16 of 18 have the right sign. This missed our marks. A search with twice the effort, from another seed, found a lower form, by over 0.02 J/m², in 0 of 40 bare films that keep their phase. The largest gain was 0.00 J/m², or 0% of their mean surface energy. The records give the forms so found, but a film with no such start may have missed as much."], "members": [{"member": "HfO2", "note": "A film that we count as having left this phase is 0.06 J/m² lower in r²SCAN+rVV10.", "r²SCAN+rVV10": 1133.8, "r²SCAN": 998.1, "PBEsol": 969.2, "LDA": 1124.8, "one-shot HSE06": 900.0, "HSE06": 897.0}, {"member": "ZrO2", "note": "A film that we count as having left this phase is 0.13 J/m² lower in r²SCAN+rVV10. ZrO2's free Pbcn crystal isn't quite a minimum in r²SCAN+rVV10. Any faces with which it leaves its phase are passed over, so its faces needn't be those that it has at other thicknesses.", "r²SCAN+rVV10": 1074.5, "r²SCAN": 949.7, "PBEsol": 924.8, "LDA": 1081.0, "one-shot HSE06": 870.6, "HSE06": 873.4}, {"member": "Hf0.5Zr0.5O2", "note": "A film that we count as having left this phase is 0.07 J/m² lower in r²SCAN+rVV10.", "r²SCAN+rVV10": 1099.4, "r²SCAN": 968.9, "PBEsol": 943.4, "LDA": 1099.6, "one-shot HSE06": 880.7, "HSE06": 880.5}], "agreement": {"margin": 3.0, "all methods": {"on_each_member's_sign": {"agree": 3, "disagree": 0}, "on_each_pair's_order": {"agree": 3, "disagree": 0}}, "r²SCAN against r²SCAN+rVV10": {"on_each_member's_sign": {"agree": 3, "disagree": 0}, "on_each_pair's_order": {"agree": 3, "disagree": 0}, "mean_difference": -130.0, "mean_absolute_difference_as_percent_of_the_mean_size": 11.8, "mean_absolute_difference_in_changes_between_members_as_percent_of_their_mean_size": 18.4}, "PBEsol against r²SCAN+rVV10": {"on_each_member's_sign": {"agree": 3, "disagree": 0}, "on_each_pair's_order": {"agree": 3, "disagree": 0}, "mean_difference": -157.0, "mean_absolute_difference_as_percent_of_the_mean_size": 14.2, "mean_absolute_difference_in_changes_between_members_as_percent_of_their_mean_size": 25.1}, "LDA against r²SCAN+rVV10": {"on_each_member's_sign": {"agree": 3, "disagree": 0}, "on_each_pair's_order": {"agree": 3, "disagree": 0}, "mean_difference": -0.767, "mean_absolute_difference_as_percent_of_the_mean_size": 0.5, "mean_absolute_difference_in_changes_between_members_as_percent_of_their_mean_size": 26.1}, "one-shot HSE06 against r²SCAN+rVV10": {"on_each_member's_sign": {"agree": 3, "disagree": 0}, "on_each_pair's_order": {"agree": 3, "disagree": 0}, "mean_difference": -219.0, "mean_absolute_difference_as_percent_of_the_mean_size": 19.8, "mean_absolute_difference_in_changes_between_members_as_percent_of_their_mean_size": 50.4}, "HSE06 against r²SCAN+rVV10": {"on_each_member's_sign": {"agree": 3, "disagree": 0}, "on_each_pair's_order": {"agree": 3, "disagree": 0}, "mean_difference": -219.0, "mean_absolute_difference_as_percent_of_the_mean_size": 19.9, "mean_absolute_difference_in_changes_between_members_as_percent_of_their_mean_size": 60.2}}}, {"quantity": "the film's gap, in eV", "methods_and_checks": ["Single points, in VASP unless another code is named, on r²SCAN+rVV10 structures that the learned potential PET-MAD searched, at 0 K with static nuclei. One-shot HSE06 is HSE06's energy and levels on r²SCAN+rVV10's orbitals, without self-consistency. The crystals' ionisation energies in HSE06, one-shot or self-consistent, against 9 from photoemission on oxides and GaN: 7% off on average (our mark is 10%), and 3 are too large in size; the changes between them are 71% off (mark 50%), and 24 of 27 go the right way. This missed our marks. A search with twice the effort, from another seed, found a lower form, by over 0.02 J/m², in 0 of 40 bare films that keep their phase. The largest gain was 0.00 J/m², or 0% of their mean surface energy. The records give the forms so found, but a film with no such start may have missed as much. One-shot gaps are wider than self-consistent ones by 10% in TiO2, 32% in CeO2, and within 5% of them in our other compounds that had both."], "members": [{"member": "HfO2", "note": "A film that we count as having left this phase is 0.06 J/m² lower in r²SCAN+rVV10.", "r²SCAN+rVV10": 4.69, "one-shot HSE06": 5.62, "HSE06": 5.5}, {"member": "ZrO2", "note": "A film that we count as having left this phase is 0.13 J/m² lower in r²SCAN+rVV10. ZrO2's free Pbcn crystal isn't quite a minimum in r²SCAN+rVV10. Any faces with which it leaves its phase are passed over, so its faces needn't be those that it has at other thicknesses.", "r²SCAN+rVV10": 4.5, "one-shot HSE06": 5.73, "HSE06": 5.59}, {"member": "Hf0.5Zr0.5O2", "note": "A film that we count as having left this phase is 0.07 J/m² lower in r²SCAN+rVV10.", "r²SCAN+rVV10": 4.4, "one-shot HSE06": 5.61, "HSE06": 5.45}], "agreement": {"margin": 0.05, "all methods": {"on_each_member's_sign": {"agree": 3, "disagree": 0}, "on_each_pair's_order": {"agree": 1, "disagree": 1, "too_close_to_tell": 1}}, "one-shot HSE06 against r²SCAN+rVV10": {"on_each_member's_sign": {"agree": 3, "disagree": 0}, "on_each_pair's_order": {"agree": 1, "disagree": 1, "too_close_to_tell": 1}, "mean_difference": 1.12, "mean_absolute_difference_as_percent_of_the_mean_size": 24.8, "mean_absolute_difference_in_changes_between_members_as_percent_of_their_mean_size": 103.4}, "HSE06 against r²SCAN+rVV10": {"on_each_member's_sign": {"agree": 3, "disagree": 0}, "on_each_pair's_order": {"agree": 1, "disagree": 1, "too_close_to_tell": 1}, "mean_difference": 0.983, "mean_absolute_difference_as_percent_of_the_mean_size": 21.7, "mean_absolute_difference_in_changes_between_members_as_percent_of_their_mean_size": 96.6}}}, {"quantity": "the crystal's ionisation energy through the film's faces, as their mean, in eV", "methods_and_checks": ["Single points, in VASP unless another code is named, on r²SCAN+rVV10 structures that the learned potential PET-MAD searched, at 0 K with static nuclei. One-shot HSE06 is HSE06's energy and levels on r²SCAN+rVV10's orbitals, without self-consistency. The crystals' ionisation energies in HSE06, one-shot or self-consistent, against 9 from photoemission on oxides and GaN: 7% off on average (our mark is 10%), and 3 are too large in size; the changes between them are 71% off (mark 50%), and 24 of 27 go the right way. This missed our marks. A search with twice the effort, from another seed, found a lower form, by over 0.02 J/m², in 0 of 40 bare films that keep their phase. The largest gain was 0.00 J/m², or 0% of their mean surface energy. The records give the forms so found, but a film with no such start may have missed as much. One-shot gaps are wider than self-consistent ones by 10% in TiO2, 32% in CeO2, and within 5% of them in our other compounds that had both."], "members": [{"member": "HfO2", "note": "A film that we count as having left this phase is 0.06 J/m² lower in r²SCAN+rVV10.", "r²SCAN+rVV10": 6.87, "one-shot HSE06": 7.62, "HSE06": 7.57}, {"member": "ZrO2", "note": "A film that we count as having left this phase is 0.13 J/m² lower in r²SCAN+rVV10. ZrO2's free Pbcn crystal isn't quite a minimum in r²SCAN+rVV10. Any faces with which it leaves its phase are passed over, so its faces needn't be those that it has at other thicknesses.", "r²SCAN+rVV10": 6.65, "one-shot HSE06": 7.4, "HSE06": 7.37}, {"member": "Hf0.5Zr0.5O2", "note": "A film that we count as having left this phase is 0.07 J/m² lower in r²SCAN+rVV10.", "r²SCAN+rVV10": 6.8, "one-shot HSE06": 7.56, "HSE06": 7.51}], "agreement": {"margin": 0.05, "all methods": {"on_each_member's_sign": {"agree": 3, "disagree": 0}, "on_each_pair's_order": {"agree": 3, "disagree": 0}}, "one-shot HSE06 against r²SCAN+rVV10": {"on_each_member's_sign": {"agree": 3, "disagree": 0}, "on_each_pair's_order": {"agree": 3, "disagree": 0}, "mean_difference": 0.753, "mean_absolute_difference_as_percent_of_the_mean_size": 11.1, "mean_absolute_difference_in_changes_between_members_as_percent_of_their_mean_size": 4.5}, "HSE06 against r²SCAN+rVV10": {"on_each_member's_sign": {"agree": 3, "disagree": 0}, "on_each_pair's_order": {"agree": 3, "disagree": 0}, "mean_difference": 0.71, "mean_absolute_difference_as_percent_of_the_mean_size": 10.5, "mean_absolute_difference_in_changes_between_members_as_percent_of_their_mean_size": 9.1}}}, {"quantity": "the mean surface stress, in N/m", "methods_and_checks": ["Single points, in VASP unless another code is named, on r²SCAN+rVV10 structures that the learned potential PET-MAD searched, at 0 K with static nuclei. One-shot HSE06 is HSE06's energy and levels on r²SCAN+rVV10's orbitals, without self-consistency. It hasn't been checked against measurements. A search with twice the effort, from another seed, found a lower form, by over 0.02 J/m², in 0 of 40 bare films that keep their phase. The largest gain was 0.00 J/m², or 0% of their mean surface energy. The records give the forms so found, but a film with no such start may have missed as much."], "members": [{"member": "HfO2", "note": "A film that we count as having left this phase is 0.06 J/m² lower in r²SCAN+rVV10.", "r²SCAN+rVV10": 0.27}, {"member": "ZrO2", "note": "A film that we count as having left this phase is 0.13 J/m² lower in r²SCAN+rVV10. ZrO2's free Pbcn crystal isn't quite a minimum in r²SCAN+rVV10. Any faces with which it leaves its phase are passed over, so its faces needn't be those that it has at other thicknesses.", "r²SCAN+rVV10": -0.03}, {"member": "Hf0.5Zr0.5O2", "note": "A film that we count as having left this phase is 0.07 J/m² lower in r²SCAN+rVV10.", "r²SCAN+rVV10": 0.16}]}]}